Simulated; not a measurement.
{"title": "Surface group's replacement, on hydroxylated β-Ga₂O₃(010), with 5.8 terminal OH and 5.8 bridging OH per nm²: N₂H₄ replaces a surface OH with NHNH₂, releasing H₂O", "sort": "surface group's replacement", "process": "Steps of this sort occur in a surface's treatment before or during atomic layer deposition. These molecules and this surface are one of many combinations that were calculated for comparison, and need not be a working process.", "equation": "OH* + N₂H₄ → NHNH₂* + H₂O", "notation": "A star marks what is bound to the surface.", "surface": "hydroxylated β-Ga₂O₃(010), with 5.8 terminal OH and 5.8 bridging OH per nm²", "molecules": ["N₂H₄, hydrazine", "H₂O, water"], "series": [{"series": "on several surfaces: N₂H₄ replaces a surface OH with NHNH₂, releasing H₂O", "what_changes": "the surface", "here": "hydroxylated β-Ga₂O₃(010), with 5.8 terminal OH and 5.8 bridging OH per nm²"}, {"series": "on hydroxylated β-Ga₂O₃(010), with 5.8 terminal OH and 5.8 bridging OH per nm²: HY replaces a surface OH with Y, releasing H₂O", "what_changes": "the molecule HY", "here": "N₂H₄"}], "method": {"slab": "The slab was cut from the bulk crystal, with 6 planes, of which the lowest 2 are held. Water was split on it, at places that were sought with the learned potential PET-MAD and ranked in r²SCAN+rVV10. Its back has the same ending, which is held too. The cell has r²SCAN+rVV10's own lattice constants. For this record DFT relaxed all but the 64 held atoms of the slab's 168 (Ga₄₈H₃₂O₈₈), in a periodic cell of 11.59 by 12.21 Å at 104° (1.37 nm²) that is 25 Å high.", "dft": "Plane-wave PAW DFT in our DFT code, with a cutoff of 540 eV (around which the plane waves fade out), the Γ point alone, Gaussian smearing of 0.01 eV and a dipole correction. Each gas is one molecule in a box, at the same cutoff. Structures were converged on r²SCAN+rVV10's own forces, to 0.03 eV/Å unless a doubt says otherwise, by our optimiser, in which a learned potential only chooses the next point. Each energy is then a single point with a search for lower electronic states, magnetic ones included. The values in HSE06-D3(BJ), rev-vdW-DF2, RPBE and ωB97M-V are such single points on r²SCAN+rVV10's structures, and not those methods' own minima or saddles. RPBE has no dispersion term, so can put a state that dispersion binds, as it does a large adsorbed molecule, far too high.", "search": "Paths were searched with the potential PET-MAD (PET-MAD-S 1.6, learned from r²SCAN without spin), with D3(BJ) added. From 8 choices of reacting atoms it relaxed 224 poses with the bonds half made, tried to climb from 32 of them to saddles, and drove the bonds from 20 other starts, and found 34 paths, repeats included. The choices were of these sorts: in place of an OH bonded to one Ga, with the molecule's hydrogen going straight to the OH; in place of an OH bonded to one Ga, with the molecule's proton passed on by an OH bonded to one Ga; at a Ga atom bonded to five O, beside an OH bonded to one Ga, with the molecule's hydrogen going straight to the OH; in place of an OH bonded to one Ga, with the molecule's proton passed on by an OH bonded to two Ga. A second learned potential made 170 further searches for saddles and relaxed 200 poses of the adsorbed gas. The path that is given began as the second potential's proposal. 6 of the lowest paths were then tried in DFT. The record gives one that runs downhill from the gas if there is one, and otherwise the lowest, preferring those without side reactions. Each saddle has a negative curvature in DFT, and was followed down on both sides. A lower path, or another reaction altogether, may exist. Any barrier between the gas and the path's start wasn't searched for in DFT.", "zero_point_terms": "They are harmonic, from the vibrations of 14 atoms at and around the reacting bonds, with all the others held. Each is for r²SCAN+rVV10's own states, and needn't suit a method whose value is between others.", "warnings": "The optimiser's points go through the program's interface for dynamics, which can warn of a trajectory's energy whenever the search jumps to an unrelated structure. A real change of electronic state at a given structure shows against its single point, and is then listed as a doubt."}, "known_errors": ["This sort of step hasn't been checked against measurements. Where 17 of our saddles' energies from the gas were set against experiments, mostly for small molecules on silicon and metals, r²SCAN+rVV10 was off by 0.38 eV on average (70% of their mean size), and too low in 16. On the same structures the error was 0.30 eV (55%) in rev-vdW-DF2, 0.28 eV (51%) in RPBE.", "In 97 random steps of this kind, searched with one potential, a second search with twice the tries found a path more than 0.1 eV lower, or one with no barrier, in 16, where barriers averaged 0.9 eV. Three slower ones hadn't ended, and neither search can find a mechanism that wasn't among its routes.", "On our structures, mostly of non-metals, VASP's single points repeated 133 of r²SCAN+rVV10's barriers to 0.008 eV on average (1% of their mean size), and 159 reaction energies to 0.012 eV (1%). A finer k-mesh moved such values by under 0.01 eV on average (under 1%), and by 0.17 eV at most.", "Energies are electronic ones, extrapolated to no smearing, with no zero-point, thermal or entropy terms and no spin–orbit coupling. They hold for this slab and coverage, and the slab's size wasn't varied for this case."], "doubts": ["Some of these results are doubtful; see the notes after them."], "reacting_bonds": {"site_and_mechanism": "in place of an OH bonded to one Ga, with the molecule's hydrogen going straight to the OH", "bonds_to_form": ["H171–O155", "Ga127–N169"], "bonds_to_break": ["N169–H171"], "bonds_free_to_break_or_stay": ["Ga127–O155"]}, "outcome": "One saddle was found on the path. The path's largest rise is from the adsorbed complex to the products apart.", "values": [{"quantity": "barrier", "definition": "The energy of the saddle less that of the adsorbed complex. The path itself starts 0.19 eV above the latter, and no barrier between those two was calculated.", "eV": {"r²SCAN+rVV10": 1.15, "HSE06-D3(BJ)": 1.11, "rev-vdW-DF2": 1.08, "RPBE": 1.09, "ωB97M-V": 1.23}, "agreement": "The slab's 4 methods with dispersion span 0.15 eV, or 13% of r²SCAN+rVV10's value.", "zero_point_term_to_add_eV": {"r²SCAN+rVV10": -0.13}}, {"quantity": "saddle's energy from the gas", "definition": "The energy of the saddle less that of the reactants apart. It's negative where the saddle lies below the gas's level.", "eV": {"r²SCAN+rVV10": -0.41, "HSE06-D3(BJ)": -0.29, "rev-vdW-DF2": -0.28, "RPBE": 0.58, "ωB97M-V": -0.24}, "agreement": "The slab's 4 methods with dispersion agree on the sign, and span 0.17 eV, or 41% of r²SCAN+rVV10's value. RPBE, without dispersion, has the opposite sign to r²SCAN+rVV10.", "zero_point_term_to_add_eV": {"r²SCAN+rVV10": -0.01}}, {"quantity": "reverse barrier", "definition": "The energy of the saddle less that of the path's end.", "eV": {"r²SCAN+rVV10": 0.01, "HSE06-D3(BJ)": 0.03, "rev-vdW-DF2": 0.02, "RPBE": 0.01, "ωB97M-V": 0.06}, "agreement": "The slab's 4 methods with dispersion span 0.05 eV.", "zero_point_term_to_add_eV": {"r²SCAN+rVV10": -0.07}}, {"quantity": "largest rise", "definition": "Each method's own largest rise from one state to a later one, between the reactants and the products, among the states that it calculated. In r²SCAN+rVV10 it's from the adsorbed complex to the products apart.", "eV": {"r²SCAN+rVV10": 2.2, "HSE06-D3(BJ)": 2.04, "rev-vdW-DF2": 2.01, "RPBE": 1.43, "ωB97M-V": 2.12}, "agreement": "The slab's 4 methods with dispersion span 0.19 eV, or 9% of r²SCAN+rVV10's value.", "zero_point_term_to_add_eV": {"r²SCAN+rVV10": -0.17}}, {"quantity": "adsorption energy", "definition": "The energy of the adsorbed complex less that of the reactants apart. It's negative where the gas binds, before it reacts. Only places near the reacting sites were searched.", "eV": {"r²SCAN+rVV10": -1.56, "HSE06-D3(BJ)": -1.4, "rev-vdW-DF2": -1.36, "RPBE": -0.51, "ωB97M-V": -1.48}, "agreement": "The slab's 4 methods with dispersion agree on the sign, and span 0.20 eV, or 13% of r²SCAN+rVV10's value. RPBE, without dispersion, has the same sign as r²SCAN+rVV10.", "zero_point_term_to_add_eV": {"r²SCAN+rVV10": 0.11}}, {"quantity": "reaction energy", "definition": "The energy of the products apart less that of the reactants apart. It's negative where the step releases energy. The surface after was relaxed from this path's end, and may not be in its lowest form.", "eV": {"r²SCAN+rVV10": 0.64, "HSE06-D3(BJ)": 0.64, "rev-vdW-DF2": 0.66, "RPBE": 0.92, "ωB97M-V": 0.64}, "agreement": "The slab's 4 methods with dispersion agree on the sign, and span 0.02 eV, or 3% of r²SCAN+rVV10's value. RPBE, without dispersion, has the same sign as r²SCAN+rVV10.", "zero_point_term_to_add_eV": {"r²SCAN+rVV10": -0.05}}, {"quantity": "reaction energy to the lowest product found", "definition": "The same equation's energy, to the lowest product of a separate search over sites and conformers, which a learned potential proposed and DFT relaxed. No path to that product was calculated. This case's series take this value. Its route or site, before it relaxed: in place of an OH bonded to one Ga, with the molecule's hydrogen going straight to the OH. In it Ga144 is bonded to O129, O122, N169 and O139; N169 is bonded to H172, N170 and Ga144.", "eV": {"r²SCAN+rVV10": 0.12, "HSE06-D3(BJ)": 0.1, "rev-vdW-DF2": 0.08, "RPBE": 0.32, "ωB97M-V": 0.11}, "agreement": "The slab's 4 methods with dispersion agree on the sign, and span 0.04 eV, or 33% of r²SCAN+rVV10's value. RPBE, without dispersion, has the same sign as r²SCAN+rVV10."}, {"quantity": "reaction energy before anything leaves", "definition": "The energy of the path's end less that of the reactants apart.", "eV": {"r²SCAN+rVV10": -0.42, "HSE06-D3(BJ)": -0.32, "rev-vdW-DF2": -0.3, "RPBE": 0.57, "ωB97M-V": -0.3}, "agreement": "The slab's 4 methods with dispersion agree on the sign, and span 0.12 eV, or 29% of r²SCAN+rVV10's value. RPBE, without dispersion, has the opposite sign to r²SCAN+rVV10.", "zero_point_term_to_add_eV": {"r²SCAN+rVV10": 0.05}}, {"quantity": "desorption energy of what leaves", "definition": "The energy of the products apart less that of the path's end. It includes the surface's relaxation afterwards, and no barrier to it was searched for.", "eV": {"r²SCAN+rVV10": 1.06, "HSE06-D3(BJ)": 0.95, "rev-vdW-DF2": 0.95, "RPBE": 0.35, "ωB97M-V": 0.95}, "agreement": "The slab's 4 methods with dispersion agree on the sign, and span 0.11 eV, or 10% of r²SCAN+rVV10's value. RPBE, without dispersion, has the same sign as r²SCAN+rVV10.", "zero_point_term_to_add_eV": {"r²SCAN+rVV10": -0.1}}], "rate_constants": {"about": "log₁₀ of rates in s⁻¹ over one saddle at one site, by harmonic transition-state theory. Each takes its method's energies, and r²SCAN+rVV10's quantum vibrations of the atoms that the zero-point terms cover, with those under 50 cm⁻¹ raised to that. The spread is that of the methods with dispersion. It isn't the whole error, since tunnelling, other paths, anharmonic motion and the other atoms' entropy are left out. None is given where a barrier is too low for the theory, or from a molecule that the method binds by under 3kT. They haven't been checked against measurements, and aren't rates of growth or etching.", "tables": [{"of": "From the gas over the saddle. It's for a free site and an ideal gas at 1 Torr, and holds while adsorbed molecules mostly desorb again. None is given where they would mostly fill the site. The products lie above this saddle, so the whole step can be far slower.", "rates": [{"celsius": 300, "log10_per_second": {"r²SCAN+rVV10": null, "HSE06-D3(BJ)": 3.3, "rev-vdW-DF2": 3.2, "RPBE": -4.3, "ωB97M-V": null}}, {"celsius": 400, "log10_per_second": {"r²SCAN+rVV10": 3.9, "HSE06-D3(BJ)": 3.0, "rev-vdW-DF2": 2.9, "RPBE": -3.5, "ωB97M-V": 2.6}, "spread_in_decades": 1.3}]}, {"of": "From the adsorbed complex over the saddle. The molecule can desorb instead, so this doesn't rank gases by how readily they react. The products lie above this saddle, so the whole step can be far slower.", "rates": [{"celsius": 100, "log10_per_second": {"r²SCAN+rVV10": -1.3, "HSE06-D3(BJ)": -0.7, "rev-vdW-DF2": -0.4, "RPBE": -0.5, "ωB97M-V": -2.4}, "spread_in_decades": 2.0}, {"celsius": 200, "log10_per_second": {"r²SCAN+rVV10": 1.6, "HSE06-D3(BJ)": 2.1, "rev-vdW-DF2": 2.4, "RPBE": 2.3, "ωB97M-V": 0.7}, "spread_in_decades": 1.7}, {"celsius": 300, "log10_per_second": {"r²SCAN+rVV10": 3.5, "HSE06-D3(BJ)": 3.9, "rev-vdW-DF2": 4.2, "RPBE": 4.1, "ωB97M-V": 2.8}, "spread_in_decades": 1.4}, {"celsius": 400, "log10_per_second": {"r²SCAN+rVV10": 4.9, "HSE06-D3(BJ)": 5.2, "rev-vdW-DF2": 5.4, "RPBE": 5.4, "ωB97M-V": 4.3}, "spread_in_decades": 1.1}]}]}, "states": {"about": "All of these are r²SCAN+rVV10's, unless a key names another method. An atom's number is its place in the cell, and a bonded neighbour is any atom within about 1.3 times the sum of the covalent radii, which at a saddle can be a mere contact. Energies count from the surface before the step, with any arriving gas far away. An imaginary wavenumber is from DFT's curvature along a direction that the optimiser's model gave, so its size is a lower limit. Stiff vibrations are the harmonic ones above 1300 cm⁻¹, of the atoms around the reacting bonds alone. A slab's gap and edges are those of the whole thin slab at its k-points, surface states and underside included, so they aren't the material's own. Where a molecule has no bound empty level, its LUMO is a state of its box. The dipole is the whole cell's, and is positive where its positive end is on top.", "in_order": [{"state": "the surface before the step", "is": "a minimum", "lengths_Å": {"Ga127–O155": 1.86}, "stiff_vibrations_per_cm": [3322, 3830], "bonded_neighbours_Å": {"Ga127": "O155 1.86, O129 1.88, O107 1.88, O135 1.94, O112 2.06", "O155": "H161 0.96, Ga127 1.86"}, "bader_charges_e": {"Ga127": 2.0, "O155": -1.25}, "gap_eV": {"r²SCAN+rVV10": 3.46, "HSE06-D3(BJ)": 4.69}, "band_edges_from_the_vacuum_eV": {"r²SCAN+rVV10": {"highest_filled": -6.92, "lowest_empty": -3.46}, "HSE06-D3(BJ)": {"highest_filled": -7.78, "lowest_empty": -3.09}}, "dipole_e_Å": -0.04}, {"state": "the arriving gas", "is": "a molecule of N₂H₄", "lengths_Å": {"N169–H171": 1.02}, "stiff_vibrations_per_cm": [1304, 1337, 1673, 1687, 3441, 3454, 3547, 3553], "bonded_neighbours_Å": {"N169": "H172 1.01, H171 1.02, N170 1.43", "H171": "N169 1.02"}, "bader_charges_e": {"N169": -0.69, "H171": 0.33}, "homo_lumo_gap_eV": {"r²SCAN+rVV10": 5.77, "HSE06-D3(BJ)": 6.32}}, {"state": "the adsorbed complex", "is": "a minimum off the path, the lowest that was found with the gas whole, which may lie at another site", "energy_eV": -1.56, "lengths_Å": {"N169–H171": 1.02, "N169–Ga126": 2.11, "N170–Ga126": 2.93}, "bonded_neighbours_Å": {"Ga126": "O154 1.92, O131 1.94, O106 1.95, O138 1.99, O114 2.10, N169 2.11", "N169": "H172 1.02, H171 1.02, N170 1.44, Ga126 2.11", "N170": "H174 1.02, H173 1.02, N169 1.44", "H171": "N169 1.02"}, "bader_charges_e": {"Ga126": 2.01, "N169": -0.79, "N170": -0.71, "H171": 0.43, "sum over the atoms from the gas": 0.12}, "gap_eV": {"r²SCAN+rVV10": 3.5, "HSE06-D3(BJ)": 4.72}, "dipole_e_Å": 0.16, "other_bonds_since_the_reactants": "Ga126–N169 formed"}, {"state": "the path's start", "is": "a minimum", "energy_eV": -1.37, "lengths_Å": {"H171–O155": 2.39, "Ga127–N169": 2.15, "N169–H171": 1.02, "Ga127–O155": 1.91}}, {"state": "the saddle", "is": "a saddle", "energy_eV": -0.41, "lengths_Å": {"H171–O155": 1.1, "Ga127–N169": 1.99, "N169–H171": 1.47, "Ga127–O155": 2.24}, "angles_deg": {"N169–H171–O155": 143, "Ga127–O155–H171": 71, "H171–N169–Ga127": 75, "O155–Ga127–N169": 70}, "imaginary_wavenumber_per_cm": 310, "bonded_neighbours_Å": {"Ga127": "O129 1.92, O107 1.94, O135 1.98, O112 2.00, O155 2.24, N169 1.99", "O155": "H161 0.97, H171 1.10, Ga127 2.24", "N169": "H172 1.01, N170 1.45, Ga127 1.99", "H171": "O155 1.10"}, "bader_charges_e": {"Ga127": 1.98, "O155": -1.26, "N169": -0.89, "H171": 0.6}, "gap_eV": {"r²SCAN+rVV10": 2.24, "HSE06-D3(BJ)": 3.29}, "dipole_e_Å": 0.2}, {"state": "the path's end", "is": "a minimum", "energy_eV": -0.42, "lengths_Å": {"H171–O155": 1.01, "Ga127–N169": 1.96, "N169–H171": 1.78, "Ga127–O155": 2.31}, "bonded_neighbours_Å": {"Ga127": "O129 1.92, O107 1.95, O135 1.98, O112 2.00, O155 2.31, N169 1.96", "O155": "H161 0.97, H171 1.01, Ga127 2.31", "N169": "H172 1.02, N170 1.46, Ga127 1.96", "H171": "O155 1.01"}, "bader_charges_e": {"Ga127": 1.96, "O155": -1.27, "N169": -0.89, "H171": 0.63}, "gap_eV": {"r²SCAN+rVV10": 1.97, "HSE06-D3(BJ)": 3.02}, "dipole_e_Å": 0.19}, {"state": "the surface after the step", "is": "a minimum", "lengths_Å": {"Ga127–N169": 1.89}, "stiff_vibrations_per_cm": [1464, 1627, 3397, 3435, 3490, 3512], "bonded_neighbours_Å": {"Ga127": "N169 1.89, O129 1.92, O107 1.93, O112 1.95, O135 2.01", "N169": "H172 1.02, N170 1.47, Ga127 1.89"}, "bader_charges_e": {"Ga127": 1.92, "N169": -0.88}, "gap_eV": {"r²SCAN+rVV10": 1.63, "HSE06-D3(BJ)": 2.68}, "band_edges_from_the_vacuum_eV": {"r²SCAN+rVV10": {"highest_filled": -4.96, "lowest_empty": -3.33}, "HSE06-D3(BJ)": {"highest_filled": -5.66, "lowest_empty": -2.98}}, "dipole_e_Å": 0.05}, {"state": "the leaving gas", "is": "a molecule of H₂O", "lengths_Å": {"H171–O155": 0.96}, "stiff_vibrations_per_cm": [1643, 3810, 3912], "bonded_neighbours_Å": {"O155": "H161 0.96, H171 0.96", "H171": "O155 0.96"}, "bader_charges_e": {"O155": -1.13, "H171": 0.57}, "homo_lumo_gap_eV": {"r²SCAN+rVV10": 7.22, "HSE06-D3(BJ)": 7.97}}]}, "structures": {"about": "Positions in Å of the reacting groups and the atoms that hold them, with the vacuum along +z. The slab is periodic in its plane, so two bonded atoms may be printed a cell apart. The minima and saddles are r²SCAN+rVV10's.", "the path's start": "O107 4.42 7.83 14.08; O112 7.03 7.93 14.17; Ga127 5.54 7.85 15.66; O129 5.81 9.74 15.58; O135 5.84 5.89 15.67; O155 4.15 7.61 16.94; H161 3.52 8.34 16.91; N169 6.87 7.75 17.36; N170 7.36 9.01 17.83; H171 6.25 7.30 18.03; H172 7.65 7.14 17.14; H173 7.63 8.95 18.81; H174 6.63 9.70 17.72", "the saddle": "O107 4.46 7.82 14.14; O112 7.06 7.93 14.14; Ga127 5.72 7.85 15.61; O129 5.82 9.76 15.52; O135 5.79 5.87 15.66; O155 4.13 7.63 17.17; H161 3.61 8.43 17.28; N169 6.56 7.82 17.41; N170 7.32 9.01 17.78; H171 5.11 7.72 17.67; H172 7.20 7.03 17.48; H173 7.52 8.97 18.77; H174 6.70 9.81 17.66", "the path's end": "O107 4.47 7.82 14.15; O112 7.06 7.93 14.14; Ga127 5.74 7.86 15.63; O129 5.81 9.77 15.51; O135 5.78 5.87 15.66; O155 3.96 7.73 17.10; H161 3.45 8.56 17.00; N169 6.52 7.85 17.42; N170 7.32 9.03 17.74; H171 4.76 7.85 17.70; H172 7.15 7.06 17.48; H173 7.60 8.97 18.72; H174 6.71 9.83 17.68"}, "notes_on_the_results": {"doubts": ["In the adsorbed complex, from which the barrier counts, the gas is bonded to Ga126 and not to the reacting site. It binds there by 1.56 eV in r²SCAN+rVV10, so much of that value may be its release, and not the reaction's own barrier.", "This path's product lies 0.5 eV above the lowest that was found in r²SCAN+rVV10, so the rise to it is this path's alone, and the step's may be far lower."]}, "run_times": ["search for the step's paths with the learned potential PET-MAD and D3(BJ) (174 atoms): 9,377 s on 16 vCPUs (AMD EPYC).", "first guesses at the step's saddles with the learned potential PET-MAD and D3(BJ) (174 atoms): 602 s on 16 vCPUs (AMD EPYC).", "searches for saddles and their ends with a learned potential, and not DFT, 3 runs (174 atoms): 17 to 471 s each on one shared H100.", "turning groups about their bonds, with no energies: 5 s on 4 vCPUs (AMD EPYC).", "relaxations with a learned potential, and not DFT, 2 runs (171 to 174 atoms): 45 to 56 s each on one shared H100.", "checks of the proposed structures with the learned potential PET-MAD and D3(BJ), 2 runs (174 atoms): 50 to 425 s each on 8 vCPUs (Intel Xeon).", "r²SCAN+rVV10 relaxation in our DFT code, with the learned potential PET-MAD choosing the steps, 11 runs (168 to 174 atoms): 48 to 202 s each on 16 vCPUs (AMD EPYC, Intel Xeon).", "r²SCAN+rVV10 single point in our DFT code, with a search for lower electronic states, 14 runs (168 to 174 atoms): 63 to 261 s each on 16 vCPUs (AMD EPYC, Intel Xeon).", "r²SCAN+rVV10 relaxation of a molecule in our DFT code, with the learned potential PET-MAD choosing the steps, 2 runs (3 to 6 atoms): 19 to 31 s each on 8 vCPUs (AMD EPYC, Intel Xeon).", "r²SCAN+rVV10 single point of a molecule in our DFT code, with a search for lower electronic states, 2 runs (3 to 6 atoms): 15 to 25 s each on 8 vCPUs (AMD EPYC, AMD EPYC 9755).", "r²SCAN+rVV10 search for saddles and their ends in our DFT code, with the learned potential PET-MAD choosing the steps (174 atoms): 954 s on 16 vCPUs (AMD EPYC).", "search for the lowest product with the learned potential PET-MAD and D3(BJ) (174 atoms): 1,045 s on 16 vCPUs (AMD EPYC).", "rev-vdW-DF2 single point in our DFT code, with a search for lower electronic states, 2 runs (168 to 171 atoms): 52 to 106 s each on 16 vCPUs (AMD EPYC, Intel Xeon).", "RPBE single point in our DFT code, with a search for lower electronic states, 2 runs (168 to 171 atoms): 41 to 104 s each on 16 vCPUs (AMD EPYC, Intel Xeon).", "HSE06-D3(BJ) single point in our DFT code, with a search for lower electronic states, 2 runs (168 to 171 atoms): 17 to 18 s each on one H100.", "ωB97M-V single point in our DFT code, with a search for lower electronic states, 2 runs (168 to 171 atoms): 31 to 34 s each on one H100.", "rev-vdW-DF2 single point of a molecule in our DFT code, with a search for lower electronic states, 2 runs (3 to 6 atoms): 17 to 23 s each on 8 vCPUs (AMD EPYC, Intel Xeon).", "RPBE single point of a molecule in our DFT code, with a search for lower electronic states, 2 runs (3 to 6 atoms): 12 to 16 s each on 8 vCPUs (AMD EPYC, Intel Xeon).", "HSE06-D3(BJ) single point of a molecule in our DFT code, with a search for lower electronic states, 2 runs (3 to 6 atoms): 21 to 24 s each on 8 vCPUs (AMD EPYC, Intel Xeon).", "ωB97M-V single point of a molecule in our DFT code, with a search for lower electronic states, 2 runs (3 to 6 atoms): 35 to 62 s each on 8 vCPUs (AMD EPYC).", "rev-vdW-DF2 single points on 4 structures in our DFT code, with a search for lower electronic states (174 atoms): 209 s on 16 vCPUs (AMD EPYC).", "RPBE single points on 4 structures in our DFT code, with a search for lower electronic states (174 atoms): 132 s on 16 vCPUs (AMD EPYC).", "HSE06-D3(BJ) single points on 4 structures in our DFT code, with a search for lower electronic states (174 atoms): 63 s on one H100.", "ωB97M-V single points on 4 structures in our DFT code, with a search for lower electronic states (174 atoms): 130 s on one H100.", "r²SCAN+rVV10 force constants by finite differences in our DFT code, 5 runs (168 to 174 atoms): 474 to 1,044 s each on 16 vCPUs (AMD EPYC, AMD EPYC 9755).", "r²SCAN+rVV10 force constants by finite differences in our DFT code, 2 runs (3 to 6 atoms): 80 to 100 s each on 8 vCPUs (AMD EPYC, Intel Xeon)."]}